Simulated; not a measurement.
{"title": "On β-ZrF₄(100), Ga(CH₃)₃ hands one CH₃ to one Zr atom, and leaves with one of the surface's halogen atoms", "sort": "barrier of a ligand exchange", "process": "A model of a step in thermal atomic layer etching. Materials and reagents are varied systematically, so this pair needn't be a known or workable etch.", "equation": "F* + Ga(CH₃)₃ → CH₃* + GaF(CH₃)₂", "notation": "A star marks what is bound to the surface. Each gas is the one written molecule, though some would condense or form dimers, as those of Al and Ga do strongly.", "surface": "β-ZrF₄(100). The reacting atom is one of the top Zr atoms, chosen for its low coordination. It starts with 6 F as neighbours, of which 1 F is terminal. Only paths that hand the ligand to that atom were searched.", "series": [{"series": "On fluorides and fluorinated surfaces, Ga(CH₃)₃ hands one CH₃ to a metal atom, and leaves with one of the surface's halogen atoms", "what_changes": "the surface", "here": "β-ZrF₄(100)"}, {"series": "On surfaces of ZrF₄, Ga(CH₃)₃ hands one CH₃ to a metal atom, and leaves with one of the surface's halogen atoms", "what_changes": "the face or the site", "here": "β-ZrF₄(100)"}, {"series": "On β-ZrF₄(100), a reagent hands one CH₃ to one Zr atom, and leaves with one of the surface's halogen atoms", "what_changes": "the reagent", "here": "Ga(CH₃)₃"}, {"series": "On β-ZrF₄(100), M(CH₃)₃ hands one CH₃ to one Zr atom, and leaves with one of the surface's halogen atoms", "what_changes": "the central atom M", "here": "Ga"}, {"series": "On β-ZrF₄(100), GaL₃ hands one L to one Zr atom, and leaves with one of the surface's halogen atoms", "what_changes": "the ligand L", "here": "CH₃"}], "method": {"slab": "The slab was cut from the crystal, at r²SCAN+rVV10's lattice, as a stoichiometric and nonpolar one whose ending the learned potential PET-MAD chose. Both its sides were relaxed in r²SCAN+rVV10 before its lowest atoms were held. For this record DFT relaxed all but the 54 held atoms of the slab's 160 (Zr₃₂F₁₂₈), in a periodic cell of 12.59 by 12.59 Å at 75° (1.54 nm²) that is 30 Å high.", "dft": "Plane-wave PAW DFT, with a cutoff of 570 eV (around which the plane waves fade out), the Γ point alone, Gaussian smearing of 0.02 eV and a dipole correction. Each gas is one molecule in a box, at the same cutoff. Structures were converged on r²SCAN+rVV10's own forces, to 0.03 eV/Å unless a doubt says otherwise, by our optimiser, in which a learned potential only chooses the next point. Each energy is then a single point with a search for lower electronic states, magnetic ones included. The values in HSE06-D3(BJ), rev-vdW-DF2, RPBE and ωB97M-V are such single points on r²SCAN+rVV10's structures, and not those methods' own minima or saddles. RPBE has no dispersion term, so can put a state that dispersion binds, as it does a large adsorbed molecule, far too high.", "search": "Paths were searched with the potential PET-MAD (PET-MAD-S 1.6, learned from r²SCAN without spin), with D3(BJ) added. From 45 choices of reacting atoms it relaxed 224 poses with the bonds half made, tried to climb from 44 of them to saddles, and drove the bonds from 52 other starts, and found 34 paths, repeats included. The choices were of these sorts: Ga goes to a terminal F of the same Zr atom; Ga goes to a terminal F that isn't bonded to that Zr atom; Ga goes to a bridging F of the same Zr atom; Ga goes to a bridging F that isn't bonded to that Zr atom. 4 of the lowest paths were then tried in DFT. The record gives one that runs downhill from the gas if there is one, and otherwise the lowest, preferring those without side reactions. Each saddle has a negative curvature in DFT, and was followed down on both sides. A lower path, or another reaction altogether, may exist. Any barrier between the gas and the path's start wasn't searched for in DFT. Where a path's products lie above its saddle, it was ranked mostly by their energy in the potential. The potential also searched for deeper bound states, from about 30 starts in which the ligand had already passed.", "zero_point_terms": "They are harmonic, from the vibrations of 20 atoms at and around the reacting bonds, with all the others held.", "warnings": "The optimiser's points go through the program's interface for dynamics, which can warn of a trajectory's energy whenever the search jumps to an unrelated structure. A real change of electronic state at a given structure shows against its single point, and is then listed as a doubt."}, "known_errors": ["This sort missed our check against the temperatures at which chlorosilanes begin to exchange Cl for F on fluoride powders, which tests only an order. Over 14 cases, the path's highest point over the free reagent in r²SCAN+rVV10 put 16 of 22 like pairs (73%) in the measured order, where the mark was 75% and chance gives 50%. No other reagent or sort of surface was tested. Si(CH₃)₄, which doesn't react, lay above SiCl₄ on 5 of the 5 fluorides that have both values, where the mark was 5 of 6. No single step's measured barrier was found.", "A search with twice the effort and another seed led DFT to a highest saddle or a product over 0.1 eV lower in 8 of 28 repeated cases (by up to 1.19 eV), and to another sort of outcome in 3. On bare oxides alone, it found a lower one in 4 of 7. A finer k-mesh changed 14 cases' energies by 0.003 eV on average (0.4% of their mean size), and by at most 0.01.", "Molecules and crystals passed our check of the changes between like cases, against measured or tabulated enthalpies, which include the vibrations that these energies lack. r²SCAN+rVV10's mean errors, with their shares of the enthalpies' mean size, were 0.17 eV (5%) for 19 sublimations of halides, 0.10 eV (9%) for 13 gaseous dimers and adducts, 0.31 eV (33%) for 9 gas reactions that each exchange two to four F for Cl (half of it from InF₃ alone) and 0.33 eV (35%) for 4 reactions that form gaseous acetylacetonates. In the first two groups its values mostly lie above the enthalpies. On r²SCAN+rVV10's structures the four shares were 4, 8, 50 and 52% in HSE06-D3(BJ); 11, 10, 39 and 46% in rev-vdW-DF2; 43, 42, 41 and 53% in RPBE; 4, 5, 35 and 24% in ωB97M-V.", "Energies are electronic ones, extrapolated to no smearing, with no zero-point, thermal or entropy terms and no spin–orbit coupling. They hold for this slab and coverage, and the slab's size wasn't varied for this case."], "doubts": ["Some of these results are doubtful; see the notes after them."], "reacting_bonds": {"site_and_mechanism": "Ga goes to a terminal F of the same Zr atom", "bonds_to_form": ["C162–Zr25", "Ga161–F143"], "bonds_to_break": ["Ga161–C162"], "bonds_free_to_break_or_stay": ["F143–Zr25"]}, "outcome": "One saddle was found on the path. This path's largest rise is from the path's end to the products apart. Off this path, a larger rise is the leaving molecule's desorption (with any later settling of the surface), after the exchange, from the most strongly bound state that a separate search found.", "values": [{"quantity": "barrier", "definition": "The energy of the saddle less that of the path's start.", "eV": {"r²SCAN+rVV10": 0.18, "HSE06-D3(BJ)": 0.14, "rev-vdW-DF2": 0.17, "RPBE": 0.14, "ωB97M-V": 0.12}, "agreement": "The slab's 4 methods with dispersion span 0.06 eV, or 33% of r²SCAN+rVV10's value.", "zero_point_term_to_add_eV": {"r²SCAN+rVV10": -0.02}}, {"quantity": "saddle's energy from the gas", "definition": "The energy of the saddle less that of the reactants apart. It's negative where the saddle lies below the gas's level.", "eV": {"r²SCAN+rVV10": -0.78, "HSE06-D3(BJ)": -0.69, "rev-vdW-DF2": -0.48, "RPBE": 0.53, "ωB97M-V": -0.75}, "agreement": "The slab's 4 methods with dispersion agree on the sign, and span 0.30 eV, or 38% of r²SCAN+rVV10's value. RPBE, without dispersion, has the opposite sign to r²SCAN+rVV10.", "zero_point_term_to_add_eV": {"r²SCAN+rVV10": 0.07}}, {"quantity": "reverse barrier", "definition": "The energy of the saddle less that of the path's end.", "eV": {"r²SCAN+rVV10": 0.23, "HSE06-D3(BJ)": 0.2, "rev-vdW-DF2": 0.17, "RPBE": 0.1, "ωB97M-V": 0.23}, "agreement": "The slab's 4 methods with dispersion span 0.06 eV, or 26% of r²SCAN+rVV10's value.", "zero_point_term_to_add_eV": {"r²SCAN+rVV10": 0.01}}, {"quantity": "largest rise", "definition": "Each method's own largest rise from one state to a later one, between the reactants and the products, among the path's states that it calculated. In r²SCAN+rVV10 it's from the path's end to the products apart.", "eV": {"r²SCAN+rVV10": 2.02, "HSE06-D3(BJ)": 1.88, "rev-vdW-DF2": 1.69, "RPBE": 1.15, "ωB97M-V": 2.01}, "agreement": "The slab's 4 methods with dispersion span 0.33 eV, or 16% of r²SCAN+rVV10's value.", "zero_point_term_to_add_eV": {"r²SCAN+rVV10": -0.09}}, {"quantity": "adsorption energy", "definition": "The energy of the path's start less that of the reactants apart. It's negative where the gas binds. That state is a chemically bound adduct, with Ga161–F143 formed. Only places near the reacting sites were searched.", "eV": {"r²SCAN+rVV10": -0.95, "HSE06-D3(BJ)": -0.83, "rev-vdW-DF2": -0.65, "RPBE": 0.39, "ωB97M-V": -0.87}, "agreement": "The slab's 4 methods with dispersion agree on the sign, and span 0.30 eV, or 32% of r²SCAN+rVV10's value. RPBE, without dispersion, has the opposite sign to r²SCAN+rVV10.", "zero_point_term_to_add_eV": {"r²SCAN+rVV10": 0.09}}, {"quantity": "reaction energy", "definition": "The energy of the products apart less that of the reactants apart. It's negative where the step releases energy. The surface after was relaxed from this path's end, and may not be in its lowest form.", "eV": {"HSE06-D3(BJ)": 0.98, "rev-vdW-DF2": 1.03, "RPBE": 1.15, "ωB97M-V": 1.03}, "zero_point_term_to_add_eV": {"r²SCAN+rVV10": -0.02}}, {"quantity": "reaction energy before anything leaves", "definition": "The energy of the path's end less that of the reactants apart.", "eV": {"HSE06-D3(BJ)": -0.89, "rev-vdW-DF2": -0.65, "RPBE": 0.43, "ωB97M-V": -0.98}, "zero_point_term_to_add_eV": {"r²SCAN+rVV10": 0.06}}, {"quantity": "desorption energy of what leaves", "definition": "The energy of the products apart less that of the path's end. It includes the surface's relaxation afterwards, and no barrier to it was searched for.", "eV": {"r²SCAN+rVV10": 2.02, "HSE06-D3(BJ)": 1.88, "rev-vdW-DF2": 1.69, "RPBE": 0.72, "ωB97M-V": 2.01}, "agreement": "The slab's 4 methods with dispersion agree on the sign, and span 0.33 eV, or 16% of r²SCAN+rVV10's value. RPBE, without dispersion, has the same sign as r²SCAN+rVV10.", "zero_point_term_to_add_eV": {"r²SCAN+rVV10": -0.09}}, {"quantity": "energy of the deepest bound state that a separate search found", "definition": "From the reactants apart. The potential proposed it, and DFT relaxed it. The way into it wasn't calculated. In it the exchange is done, and the molecule that is to leave is still adsorbed. It has the bonds Zr25–F143 2.06, Zr25–C162 2.19, F143–Ga161 1.98, F144–Ga161 2.06, Ga161–C166 1.93 and Ga161–C170 1.92 Å.", "eV": {"r²SCAN+rVV10": -1.13, "HSE06-D3(BJ)": -1.04, "rev-vdW-DF2": -0.75, "RPBE": 0.36, "ωB97M-V": -1.11}, "agreement": "The slab's 4 methods with dispersion agree on the sign, and span 0.38 eV, or 34% of r²SCAN+rVV10's value. RPBE, without dispersion, has the opposite sign to r²SCAN+rVV10."}, {"quantity": "rise from that state", "definition": "The energy of the leaving gas and the surface after the step, less that state's. It is the leaving molecule's desorption (with any later settling of the surface), after the exchange, from the most strongly bound state that a separate search found. It matters only if the molecule reaches that state. The other values count from the path's own states.", "eV": {"r²SCAN+rVV10": 2.14, "HSE06-D3(BJ)": 2.02, "rev-vdW-DF2": 1.78, "RPBE": 0.8, "ωB97M-V": 2.14}, "agreement": "The slab's 4 methods with dispersion span 0.36 eV, or 17% of r²SCAN+rVV10's value."}], "rate_constants": {"about": "log₁₀ of rates in s⁻¹ over one saddle at one site, by harmonic transition-state theory. Each takes its method's energies, and r²SCAN+rVV10's quantum vibrations of the atoms that the zero-point terms cover, with those under 50 cm⁻¹ raised to that. The spread is that of the methods with dispersion. It isn't the whole error, since tunnelling, other paths, anharmonic motion and the other atoms' entropy are left out. None is given where a barrier is too low for the theory, or from a molecule that the method binds by under 3kT. They haven't been checked against measurements, and aren't rates of growth or etching.", "tables": [{"of": "From the gas over the saddle. It's for a free site and an ideal gas at 1 Torr, and holds while adsorbed molecules mostly desorb again. None is given where they would mostly fill the site. The products lie above this saddle, so the whole step can be far slower.", "rates": [{"celsius": 150, "log10_per_second": {"r²SCAN+rVV10": null, "HSE06-D3(BJ)": null, "rev-vdW-DF2": 3.3, "RPBE": -8.7, "ωB97M-V": null}}, {"celsius": 250, "log10_per_second": {"r²SCAN+rVV10": null, "HSE06-D3(BJ)": 4.4, "rev-vdW-DF2": 2.4, "RPBE": -7.3, "ωB97M-V": null}}, {"celsius": 350, "log10_per_second": {"r²SCAN+rVV10": 4.2, "HSE06-D3(BJ)": 3.5, "rev-vdW-DF2": 1.8, "RPBE": -6.4, "ωB97M-V": 4.0}, "spread_in_decades": 2.4}]}, {"of": "From the path's start over the saddle. The molecule can desorb instead, so this doesn't rank gases by how readily they react. The products lie above this saddle, so the whole step can be far slower.", "rates": [{"celsius": 150, "log10_per_second": {"r²SCAN+rVV10": 10.2, "HSE06-D3(BJ)": 10.6, "rev-vdW-DF2": 10.3, "RPBE": null, "ωB97M-V": 10.9}, "spread_in_decades": 0.7}, {"celsius": 250, "log10_per_second": {"r²SCAN+rVV10": 10.6, "HSE06-D3(BJ)": 10.9, "rev-vdW-DF2": 10.7, "RPBE": null, "ωB97M-V": 11.1}, "spread_in_decades": 0.5}, {"celsius": 350, "log10_per_second": {"r²SCAN+rVV10": 10.8, "HSE06-D3(BJ)": 11.1, "rev-vdW-DF2": 10.9, "RPBE": null, "ωB97M-V": 11.3}, "spread_in_decades": 0.5}]}, {"of": "Backwards from the path's end over the saddle. The molecule can desorb instead, so this doesn't rank gases by how readily they react.", "rates": [{"celsius": 150, "log10_per_second": {"r²SCAN+rVV10": 9.1, "HSE06-D3(BJ)": 9.5, "rev-vdW-DF2": 9.9, "RPBE": 10.7, "ωB97M-V": 9.2}, "spread_in_decades": 0.8}, {"celsius": 250, "log10_per_second": {"r²SCAN+rVV10": 9.6, "HSE06-D3(BJ)": 9.9, "rev-vdW-DF2": 10.3, "RPBE": 11.0, "ωB97M-V": 9.7}, "spread_in_decades": 0.7}, {"celsius": 350, "log10_per_second": {"r²SCAN+rVV10": 10.0, "HSE06-D3(BJ)": 10.3, "rev-vdW-DF2": 10.5, "RPBE": 11.1, "ωB97M-V": 10.1}, "spread_in_decades": 0.5}]}]}, "notes": ["The bond Ga161–F143 is already made at the path's start, so the reagent is chemically bound there, and any barrier to that bond's forming is unknown."], "states": {"about": "All of these are r²SCAN+rVV10's, unless a key names another method. An atom's number is its place in the cell, and a bonded neighbour is any atom within about 1.3 times the sum of the covalent radii, which at a saddle can be a mere contact. Energies count from the surface before the step, with any arriving gas far away. An imaginary wavenumber is from DFT's curvature along a direction that the optimiser's model gave, so its size is a lower limit. Stiff vibrations are the harmonic ones above 1300 cm⁻¹, of the atoms around the reacting bonds alone. A slab's gap and edges are those of the whole thin slab at its k-points, surface states and underside included, so they aren't the material's own. Where a molecule has no bound empty level, its LUMO is a state of its box. The dipole is the whole cell's, and is positive where its positive end is on top.", "in_order": [{"state": "the surface before the step", "is": "a minimum", "lengths_Å": {"F143–Zr25": 1.88}, "bonded_neighbours_Å": {"Zr25": "F143 1.88, F133 2.02, F110 2.03, F119 2.04, F124 2.05, F116 2.12", "F143": "Zr25 1.88"}, "bader_charges_e": {"Zr25": 2.88, "F143": -0.65}, "gap_eV": {"r²SCAN+rVV10": 5.56, "HSE06-D3(BJ)": 7.06}, "band_edges_from_the_vacuum_eV": {"r²SCAN+rVV10": {"highest_filled": -10.82, "lowest_empty": -5.26}, "HSE06-D3(BJ)": {"highest_filled": -11.98, "lowest_empty": -4.92}}, "dipole_e_Å": 0.01}, {"state": "the arriving gas", "is": "a molecule of GaC₃H₉", "lengths_Å": {"Ga161–C162": 1.96}, "bonded_neighbours_Å": {"Ga161": "C162 1.96, C170 1.96, C166 1.96", "C162": "H163 1.09, H164 1.09, H165 1.09, Ga161 1.96"}, "bader_charges_e": {"Ga161": 1.31, "C162": -0.41}, "homo_lumo_gap_eV": {"r²SCAN+rVV10": 5.43, "HSE06-D3(BJ)": 6.16}}, {"state": "the path's start", "is": "a minimum", "energy_eV": -0.95, "lengths_Å": {"C162–Zr25": 2.43, "Ga161–F143": 2.07, "Ga161–C162": 2.2, "F143–Zr25": 1.99}, "bonded_neighbours_Å": {"Zr25": "F143 1.99, F133 2.06, F110 2.07, F119 2.07, F116 2.07, F124 2.11, H163 2.31, C162 2.43", "F143": "Zr25 1.99, Ga161 2.07", "Ga161": "C170 1.94, C166 1.94, C162 2.20, F143 2.07", "C162": "H164 1.09, H165 1.09, H163 1.11, Ga161 2.20, Zr25 2.43"}, "bader_charges_e": {"Zr25": 2.82, "F143": -0.73, "Ga161": 1.4, "C162": -0.56, "sum over the atoms from the gas": 0.23}, "gap_eV": {"r²SCAN+rVV10": 2.88, "HSE06-D3(BJ)": 3.81}, "dipole_e_Å": 0.67, "other_bonds_since_the_reactants": "Zr25–H163 formed"}, {"state": "the saddle", "is": "a saddle", "energy_eV": -0.78, "lengths_Å": {"C162–Zr25": 2.26, "Ga161–F143": 1.93, "Ga161–C162": 2.77, "F143–Zr25": 2.09}, "angles_deg": {"Ga161–C162–Zr25": 87, "F143–Zr25–C162": 81, "C162–Ga161–F143": 71, "Zr25–F143–Ga161": 120}, "imaginary_wavenumber_per_cm": 31, "bonded_neighbours_Å": {"Zr25": "F119 2.07, F110 2.07, F133 2.07, F143 2.09, F116 2.12, F124 2.15, C162 2.26", "F143": "Ga161 1.93, Zr25 2.09", "Ga161": "C170 1.92, C166 1.92, F143 1.93", "C162": "H164 1.09, H165 1.10, H163 1.10, Zr25 2.26"}, "bader_charges_e": {"Zr25": 2.77, "F143": -0.76, "Ga161": 1.45, "C162": -0.5}, "gap_eV": {"r²SCAN+rVV10": 3.04, "HSE06-D3(BJ)": 4.07}, "dipole_e_Å": 0.88}, {"state": "the path's end", "is": "a minimum", "lengths_Å": {"C162–Zr25": 2.21, "Ga161–F143": 1.99, "Ga161–C162": 3.75, "F143–Zr25": 2.09}, "bonded_neighbours_Å": {"Zr25": "F110 2.08, F119 2.08, F143 2.09, F133 2.09, F116 2.17, F124 2.18, C162 2.21", "F143": "Ga161 1.99, Zr25 2.09", "Ga161": "C170 1.92, C166 1.92, F143 1.99, F146 2.12", "C162": "H165 1.09, H164 1.10, H163 1.10, Zr25 2.21"}, "bader_charges_e": {"Zr25": 2.74, "F143": -0.76, "Ga161": 1.51, "C162": -0.46}, "gap_eV": {"r²SCAN+rVV10": 2.44, "HSE06-D3(BJ)": 3.48}, "dipole_e_Å": 0.6, "other_bonds_since_the_reactants": "F146–Ga161 formed"}, {"state": "the surface after the step", "is": "a minimum", "lengths_Å": {"C162–Zr25": 2.17}, "stiff_vibrations_per_cm": [1388, 1401, 2976, 3057, 3103], "bonded_neighbours_Å": {"Zr25": "F119 2.03, F133 2.03, F124 2.06, F110 2.06, F116 2.15, C162 2.17", "C162": "H163 1.09, H164 1.10, H165 1.10, Zr25 2.17"}, "bader_charges_e": {"Zr25": 2.72, "C162": -0.54}, "gap_eV": {"r²SCAN+rVV10": 2.81, "HSE06-D3(BJ)": 3.87}, "band_edges_from_the_vacuum_eV": {"r²SCAN+rVV10": {"highest_filled": -7.85, "lowest_empty": -5.04}, "HSE06-D3(BJ)": {"highest_filled": -8.56, "lowest_empty": -4.69}}, "dipole_e_Å": 0.19}, {"state": "the leaving gas", "is": "a molecule of GaC₂H₆F", "lengths_Å": {"Ga161–F143": 1.77}, "bonded_neighbours_Å": {"F143": "Ga161 1.77", "Ga161": "F143 1.77, C166 1.94, C170 1.94"}, "bader_charges_e": {"F143": -0.76, "Ga161": 1.49}, "homo_lumo_gap_eV": {"r²SCAN+rVV10": 5.88, "HSE06-D3(BJ)": 6.65}}]}, "structures": {"about": "Positions in Å of the reacting groups and the atoms that hold them, with the vacuum along +z. The minima and saddles are r²SCAN+rVV10's. The slab is periodic in its plane, so two bonded atoms may be printed a cell apart.", "the path's start": "Zr25 15.18 11.87 17.92; F110 17.05 11.01 18.15; F116 16.01 12.86 16.30; F119 13.27 11.69 17.13; F124 15.28 10.35 16.45; F133 14.29 13.70 18.18; F143 14.46 10.48 19.15; F146 12.17 7.21 18.91; Ga161 15.10 11.28 20.95; C162 16.19 12.87 19.89; H163 16.66 13.29 18.98; H164 15.71 13.74 20.35; H165 17.08 12.59 20.45; C166 13.47 12.12 21.57; H167 12.74 11.35 21.86; H168 13.67 12.75 22.43; H169 13.02 12.73 20.79; C170 16.36 9.94 21.54; H171 16.32 9.82 22.62; H172 16.09 8.98 21.08; H173 17.38 10.18 21.25", "the saddle": "Zr25 15.15 11.81 17.98; F110 17.06 11.03 18.15; F116 16.07 12.92 16.42; F119 13.22 11.80 17.25; F124 15.28 10.40 16.37; F133 14.52 13.76 18.29; F143 14.37 10.04 18.78; F146 12.40 7.37 18.94; Ga161 14.34 9.76 20.69; C162 15.61 12.16 20.17; H163 16.42 12.90 20.04; H164 14.83 12.67 20.74; H165 16.09 11.39 20.80; C166 12.80 10.63 21.42; H167 11.93 9.98 21.28; H168 12.95 10.78 22.49; H169 12.59 11.58 20.94; C170 15.67 8.43 21.10; H171 15.53 8.08 22.12; H172 15.57 7.59 20.41; H173 16.68 8.83 20.99", "the path's end": "Zr25 15.14 11.79 18.04; F110 17.09 11.08 18.15; F116 16.05 12.94 16.44; F119 13.23 11.77 17.20; F124 15.32 10.35 16.40; F133 14.47 13.76 18.26; F143 14.32 10.04 18.83; F146 12.77 7.55 18.96; Ga161 13.74 8.85 20.32; C162 15.52 12.14 20.18; H163 16.20 13.00 20.29; H164 14.58 12.42 20.67; H165 15.96 11.29 20.69; C166 12.22 9.66 21.17; H167 11.31 9.48 20.60; H168 12.11 9.22 22.16; H169 12.35 10.73 21.27; C170 15.30 7.83 20.79; H171 15.07 7.19 21.64; H172 15.64 7.21 19.97; H173 16.11 8.50 21.08", "the deeper bound state": "Zr25 15.17 11.87 17.97; F110 17.04 10.94 18.21; F116 16.17 12.96 16.31; F119 13.25 11.55 17.24; F124 15.31 10.44 16.42; F133 14.13 13.69 17.98; F143 16.26 13.14 19.18; F144 15.37 15.77 19.23; Ga161 16.15 14.48 20.63; C162 14.53 10.70 19.72; H163 15.29 10.62 20.49; H164 13.62 11.13 20.15; H165 14.28 9.69 19.39; C166 14.57 13.93 21.58; H167 13.75 13.73 20.89; H168 14.77 13.02 22.16; H169 14.24 14.71 22.27; C170 17.94 15.15 20.82; H171 18.51 14.95 19.91; H172 17.92 16.22 21.00; H173 18.44 14.66 21.65"}, "notes_on_the_results": {"doubts": ["Another proposed path, which might be lower, came to nothing in DFT. The path has a hump, at which no saddle was found.", "The highest saddle lies 0.7 eV above the top of the potential's best path. Either the potential is that far off here, or DFT has lost a lower route."]}, "run_times": ["search for a molecule's low forms with the learned potential OrbMol-v2, 2 runs (10 to 13 atoms): 24 to 27 s each on 8 vCPUs (AMD EPYC).", "search for the step's paths with the learned potential PET-MAD and D3(BJ) (173 atoms): 24,625 s on 16 vCPUs (AMD EPYC).", "r²SCAN+rVV10 relaxation, with the learned potential PET-MAD choosing the steps, 13 runs (160 to 173 atoms): 44 to 661 s each on 16 vCPUs (AMD EPYC, Intel Xeon, Intel Xeon 6975P-C).", "r²SCAN+rVV10 single point, with a search for lower electronic states, 16 runs (160 to 173 atoms): 111 to 621 s each on 16 vCPUs (AMD EPYC, AMD EPYC 9755, Intel Xeon, Intel Xeon 6975P-C).", "r²SCAN+rVV10 relaxation of a molecule in the DFT code, with the learned potential PET-MAD choosing the steps, 3 runs (10 to 13 atoms): 33 to 65 s each on 8 vCPUs (AMD EPYC, Intel Xeon).", "r²SCAN+rVV10 single point of a molecule in the DFT code, with a search for lower electronic states, 5 runs (10 to 13 atoms): 36 to 96 s each on 8 vCPUs (AMD EPYC, Intel Xeon).", "r²SCAN+rVV10 search for saddles and their ends in the DFT code, with the learned potential PET-MAD choosing the steps (173 atoms): 8,689 s on 16 vCPUs (AMD EPYC).", "rev-vdW-DF2 single point of a molecule in the DFT code, with a search for lower electronic states, 4 runs (10 to 13 atoms): 23 to 47 s each on 8 vCPUs (AMD EPYC, Intel Xeon).", "RPBE single point of a molecule in the DFT code, with a search for lower electronic states, 4 runs (10 to 13 atoms): 14 to 29 s each on 8 vCPUs (AMD EPYC, Intel Xeon).", "HSE06-D3(BJ) single point of a molecule in the DFT code, with a search for lower electronic states, 3 runs (10 to 13 atoms): 41 to 97 s each on 8 vCPUs (AMD EPYC, Intel Xeon).", "ωB97M-V single point of a molecule in the DFT code, with a search for lower electronic states, 2 runs (10 to 13 atoms): 72 to 85 s each on 8 vCPUs (AMD EPYC).", "rev-vdW-DF2 single point, with a search for lower electronic states, 4 runs (160 to 173 atoms): 52 to 127 s each on 16 vCPUs (AMD EPYC).", "RPBE single point, with a search for lower electronic states, 4 runs (160 to 173 atoms): 42 to 95 s each on 16 vCPUs (AMD EPYC).", "HSE06-D3(BJ) single point, with a search for lower electronic states, 3 runs (160 to 163 atoms): 20 to 26 s each on one H200.", "ωB97M-V single point, with a search for lower electronic states, 3 runs (160 to 163 atoms): 55 to 64 s each on one H200.", "rev-vdW-DF2 single points on 4 structures in the DFT code, with a search for lower electronic states (173 atoms): 598 s on 16 vCPUs (Intel Xeon).", "RPBE single points on 4 structures in the DFT code, with a search for lower electronic states (173 atoms): 978 s on 16 vCPUs (Intel Xeon).", "HSE06-D3(BJ) single points on 4 structures in the DFT code, with a search for lower electronic states (173 atoms): 115 s on one H100.", "ωB97M-V single points on 4 structures in the DFT code, with a search for lower electronic states (173 atoms): 261 s on one H100.", "r²SCAN+rVV10 force constants by finite differences in the DFT code, 5 runs (160 to 173 atoms): 465 to 3,039 s each on 16 vCPUs (AMD EPYC, Intel Xeon).", "r²SCAN+rVV10 force constants by finite differences in the DFT code, 2 runs (10 to 13 atoms): 337 to 483 s each on 8 vCPUs (AMD EPYC, Intel Xeon).", "search for bound states with the learned potential PET-MAD and D3(BJ) (173 atoms): 615 s on 16 vCPUs (AMD EPYC).", "HSE06-D3(BJ) single point, with a search for lower electronic states (173 atoms): 27 s on one H100.", "ωB97M-V single point, with a search for lower electronic states (173 atoms): 77 s on one H100.", "search for low forms with the learned potential PET-MAD and D3(BJ) (163 atoms): 2,738 s on 16 vCPUs (AMD EPYC).", "r²SCAN+rVV10 relaxation of a molecule in the DFT code, with the learned potential OrbMol-v2 choosing the steps, 2 runs (10 to 13 atoms): 18 to 20 s each on 16 vCPUs (AMD EPYC).", "HSE06-D3(BJ) single point of a molecule in the DFT code, with a search for lower electronic states (13 atoms): 14 s on one H200.", "ωB97M-V single point of a molecule in the DFT code, with a search for lower electronic states, 2 runs (10 to 13 atoms): 19 to 20 s each on one H200.", "a run of the DFT code that needed more memory (10 atoms): 65 s on 8 vCPUs (AMD EPYC)."]}